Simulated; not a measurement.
{"formula": "NbB2", "space_group": "P6/mmm", "property": "relaxed structure and ground state", "method": {"name": "MS2", "program": "VASP 6.6.1", "in_general": "The crystal is relaxed with density functional theory in VASP, a plane-wave PAW code, using MS2, a meta-GGA functional, with spin. DFT starts from a learned potential's guess (PET-MAD or PET-OMat) where that lies near the starting structure, and from the starting structure too where the guess goes far. A few collinear magnetic orders are tried wherever a moment survives, and the relaxation keeps the starting symmetry unless such an order lowers it. All this is at 0 K, for perfectly ordered crystals, without zero-point energy, spin–orbit coupling, a Hubbard U or long-range dispersion forces. VASP gives the energies, forces and stresses, and our own optimiser moves the atoms and the cell, with the stress corrected for the finite cutoff. In our tests, runs on one structure settled in states up to 0.17 eV per atom apart, and volumes were up to 8% too small."}, "structure": {"cell": {"a": 3.074, "c": 3.362}, "sites": [["Nb", "1a", 0, 0, 0], ["B", "2d", "1/3", "2/3", 0.5]], "relaxed_in": "MS2", "starting_structure": "a calculated one from the Materials Project", "before_relaxation": {"space_group": "P6/mmm", "cell": {"a": 3.111, "c": 3.345}, "sites": [["Nb", "1a", 0, 0, 0], ["B", "2d", "1/3", "2/3", 0.5]]}}, "values": {"volume_Å3_per_atom": 9.17, "density_g_per_cm3": 6.91, "formation_energy_eV_per_atom": -0.705, "band_gap_eV": 0.0, "magnetic_order": "none"}, "notes_on_the_results": {"notes": ["Relaxed NbB₂: space group P6/mmm, 3 atoms in the primitive cell, 9.17 Å³ per atom, 6.91 g/cm³", "Neighbours: Nb has 12 B at 2.44 Å and 8 Nb (6 at 3.07 and 2 at 3.36 Å). B has 3 B at 1.78 Å and 6 Nb at 2.44 Å.", "Formation energy: −0.705 eV per atom, from bcc Nb (space group Im-3m) and α-rhombohedral B (space group R-3m).", "Magnetism: no moments. No lower state came from starting with parallel spins.", "Band gap (MS2): none, so it is a metal. The density of states at the Fermi level, averaged over about 0.1 eV, is 0.35 per eV per atom."]}, "run_times": {"this_calculation": ["VASP, MS2 single point, 3 runs (3 atoms, light settings): from 21 s (10×10×10 k-mesh) to 35 s (10×10×10 k-mesh, spin-polarised) on 4 vCPUs (AMD EPYC), summing to 81 s.", "The learned potential PET-OMat, finite-difference Hessian to precondition DFT's relaxation, 2 runs (3 atoms): 8 to 9 s each on 4 vCPUs.", "VASP, MS2 relaxation, 2 runs (3 atoms, 3 steps): 65 s (900 k-points) and 80 s (4,624 k-points) on 4 vCPUs.", "VASP, MS2 single point with band energies (3 atoms, 2,028 k-points, bands at 317 k-points): 68 s on 4 vCPUs (AMD EPYC).", "Together these used 21 vCPU-minutes."]}}